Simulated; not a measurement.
{"formula": "HgInZrI6", "space_group": "P312", "property": "a calculation that gave no result", "of": {"calculation": "a fit to the energies of spin orders", "settings": {"transition": "Néel"}}, "method": {"name": "a fit to the energies of spin orders, for the crystal as relaxed in r²SCAN+rVV10", "program": "The DFT code for the ground state"}, "notes": ["The remaining notes are on the crystal's structure and ground state.", "r²SCAN+rVV10 can choose the wrong magnetic order, or give one to a crystal that really has none."], "caution": "The crystal's structure or ground state is in some doubt; see the notes after the results.", "structure": {"cell": {"a": 7.534, "c": 8.065}, "sites": [["Hg", "1a", 0, 0, 0], ["In", "1d", "1/3", "2/3", 0.5], ["Zr", "1f", "2/3", "1/3", 0.5], ["I", "6l", 0.3669, 0.0148, 0.7099]], "relaxed_in": "r²SCAN+rVV10", "starting_structure": "a calculated one from the Alexandria database"}, "ground_state": {"method": "r²SCAN+rVV10", "program": "dft", "energy_above_hull_meV_per_atom": 105, "magnetic_order": "antiferromagnetic", "kind_of_order_is_decided_in_this_method": false}, "notes_on_the_results": {"notes": ["The calculation in r²SCAN+rVV10 gave no ordering temperature. The couplings were to be fitted to the energies of collinear orders. 13 runs were made, in cells of up to 18 atoms, of which 6 are left out, for moments that changed their sizes or directions. The k-meshes have 24 to 64 points. That leaves too few to fix the couplings, so there are no values. Spins that turn over or change size with their order don't follow a Heisenberg model.", "The remaining notes are on the crystal's structure and ground state.", "The crystal's strongest bonds, judged by their lengths, formed layers before its relaxation, and now form a three-dimensional network.", "The magnetic order is undecided, since the lowest states are too close to rank with confidence.", "The gap depends on the order: in r²SCAN+rVV10 and on the same k-points, another state, with a net moment of 1.0 μB per formula unit, has no gap.", "The ground state's band edges weren't searched for again with spin–orbit coupling, so its gap with that may be too wide.", "In r²SCAN+rVV10, a gap as narrow as this crystal's is often half the real one, or less."]}, "run_times": {"this_calculation": ["r²SCAN+rVV10 single point, 11 runs (18 atoms, spin-polarised): from 7 s (32 k-points) to 23 s (30 k-points) on 16 vCPUs, summing to 2.5 min.", "r²SCAN+rVV10 single point, 2 runs (9 atoms, 4×4×4 k-mesh, spin-polarised): 15 to 18 s each on 4 vCPUs (AMD EPYC).", "Together these used 43 vCPU-minutes."]}}